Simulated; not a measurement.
{"property": "formation energy and charge levels of a defect in a 2D semiconductor or insulator", "host": "monolayer HfS₂ (1T)", "formula": "HfS2", "defect": "an interstitial of Li inside the layer", "symbol": "Li_i", "series": ["Interstitials in monolayer HfS₂, with what is put in changing", "Monolayers with Li as an interstitial, with the host changing"], "method": "Plane-wave PAW DFT, on a free-standing monolayer that repeats only in its plane, with no symmetry and no vibrations. r²SCAN+rVV10 made 8 rough relaxations in a cell of 36 sites at one k-point, from different sites, and from the lowest neutral shapes among 120 relaxations in a learned potential. The search had no starts from the learned potential PET-MAD. In 3,051 other cases its starts gave a neutral form over 0.1 eV (4% of a typical gap) below the other first starts' in 1.0%, and such a form of another defect in 2.4%. That test covered only neutral states.", "no_result": "No interstitial was found, since from every start the neutral atom came out of the layer or displaced another. In the lowest of their ends: One Li lies 1.22 Å beyond the sheet's outer plane of atoms, in line with a site of S on the sheet's far side along the normal, with 3 S at 2.40 Å and 3 Hf at 3.46 (×2) and 3.47 Å.", "run_times": ["r²SCAN+rVV10 single point (36 atoms): 14 s on 4 vCPUs (AMD EPYC).", "r²SCAN+rVV10 rough relaxations of the search, up to eight in turn, in the DFT code, 2 runs (37 atoms): 118 to 919 s each on 4 vCPUs (AMD EPYC 9755).", "relaxations with a learned potential, and not DFT (37 atoms): 3 s on one shared H100."]}